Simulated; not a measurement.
{"kind": "a ferroelectric domain wall's energy and its barrier to moving", "material": "Hf₀.₅Zr₀.₅O₂ (ordered, in planes that alternate along c)", "phase": "the polar orthorhombic phase (Pca2₁), with its long axis a, its polar and spacer layers of oxygen stacked along b, and its polar axis c. Its non-polar parent is taken as the cubic fluorite", "condition": "on its own relaxed lattice", "wall": "180° wall on (100), with the tetragonal pattern kept and the polar layers in register", "domains": "B is A under the operation (−a,b,−c) about a cation's site of the cubic fluorite. The tetragonal pattern is the oxygen columns' alternating shift along a.", "route": "As the wall moves, each oxygen stays within its own tetrahedron of cations.", "method": "Plane-wave PAW DFT at 0 K, with no applied field and no zero-point energy, in our DFT code, whose builds are named with the runs below. The main method is r²SCAN+rVV10, on whose forces the structures were relaxed. The periodic cell has 120 sites and two walls, and is 53 Å long. Its first two vectors are the single domain's, and its third was free. The two domains were joined at a plane and relaxed, from 1 start. The learned potential PET-MAD then relaxed 15 shaken or shifted copies of one wall, and found no other low form that passed our tests. The step is a climbing elastic band of 12 images, on which one wall moves by 2.63 Å to its next like place, everywhere at once. PET-MAD relaxed 6 starting paths, and DFT 1 of them, with steps that the potential proposed. For those starts and steps, a rough term for long-range electric fields was added to the potential. All that was done again in r²SCAN and PBEsol, each from its own relaxed crystal. The values in LDA and HSE06 are single points on the main method's structures, stretched to each one's own lattice, which tend to agree better than separate relaxations would. Our DFT code's energies are on a 4×4×1 k-mesh through Γ, where the relaxations had it shifted, at a cutoff of 540 eV (510 in HSE06). Its search for lower electronic states was on for each of those points, which were closed shells, without spin. A real wall moves far more easily, by small nuclei and with the help of heat.", "numerical_checks": "In a few early wurtzites and PbTiO₃, VASP's wall energies and barriers on the same structures lay within 3% of these. In 19 walls a search three times as wide changed no energy by over 0.1%, and lowered no barrier by over 3.4 mJ/m² (7%). In short cells of 17 wurtzites and PbTiO₃ the RPA's wall energies lay 3 to 14% over r²SCAN's, and its barriers within 9%. In AgI, CuI and CuBr its energies were 25 to 290% higher, and its barriers up to 41%. In nine fluorites its energies lay within 3%, but for the Pbca wall's, which were about 10 mJ/m² (35 to 71%) lower, and its barriers were up to 54% higher. In longer cells GaN's values moved by under 1%, and the energy and barrier of PbTiO₃'s 90° wall by 1.5 and 11%.", "series": ["Domain walls in Hf₀.₅Zr₀.₅O₂ (ordered, in planes that alternate along c), on its own relaxed lattice, changing the wall", "The 180° wall on (100), with the tetragonal pattern kept and the polar layers in register, moving so that each oxygen stays within its own tetrahedron of cations, in bulk Hf₀.₅Zr₀.₅O₂ (ordered, in planes that alternate along c) that is strained across its polar axis, changing the biaxial strain", "The 180° wall on (100), with the tetragonal pattern kept and the polar layers in register, moving so that each oxygen stays within its own tetrahedron of cations, in crystals of the fluorite family on their own lattices, changing the crystal"], "lab_check": "No measured wall energy, barrier or binding energy was found for HfO₂ or ZrO₂, so these values are unchecked. Of the first twelve 180° walls calculated in Hf₀.₅Zr₀.₅O₂, the main method's lowest is the one that is locally Pbca, which is the one that has been imaged (PMC8814215). That is a weak test, since earlier calculations agree. A preprint's line scans find more La at two of HfO₂'s walls than in the domains (arXiv:2603.15041), and our mark, set beforehand, was that La paired with a vacancy binds by over 0.05 eV at more than half of the walls. It does so at four of the six that were calculated, one of them by only 0.07 eV, and the other two give no binding, since the vacancy hops. That too is weak, as it tests only a sign, and our rule for telling a hop was settled after those runs.", "doubts": ["Some of these results are doubtful; see the notes after them."], "wall_energy_mJ_per_m2": {"r²SCAN+rVV10": 251.7, "r²SCAN": 225.3, "PBEsol": 219.3, "LDA": 242.3, "HSE06": 199.0}, "barrier_to_one_step_mJ_per_m2": {"r²SCAN+rVV10": 100.3, "r²SCAN": 104.4, "PBEsol": 106.5, "LDA": 106.9, "HSE06": 101.7}, "frame": "The wall lies in the xy plane, with the domain A above it and B below, and a step moves it upwards, so that B grows. From the non-polar parent, A's cations are shifted against its anions towards +x, and B's towards −x, and at a 90° wall both towards +z as well. A row is a line of atoms along x.", "in_r²SCAN+rVV10": {"single_domain": {"lattice_Å": {"a": 5.251, "b": 5.039, "c": 5.063}, "change_of_polarisation_as_the_wall_passes_by_Berry_phases_µC_per_cm2": 107.8}, "expansion_across_the_wall_pm": 2, "offset_of_A's_cation_lattice_from_B's_along_x_and_y_pm": [46, 32], "rows_across_the_wall": {"columns": "element, height above the wall (Å), shift along x (Å) from the middle of its four cations in the cubic parent", "rows": ["O -7.9 0.562", "O -7.9 0.007", "O -5.2 0.545", "O -5.2 0.006", "O -2.6 0.458", "O -2.6 0.006", "O 0.0 -0.001", "O 0.0 0.000", "O 2.6 -0.458", "O 2.6 -0.007", "O 5.3 -0.545", "O 5.3 -0.006", "O 7.9 -0.562", "O 7.9 -0.007"]}, "bonds_and_charges": {"about": "An ion's neighbours are the counter-ions within 1.27 times the mean of its three shortest bonds.", "in_a_domain": {"O": {"least_and_most_Bader_charge": [-1.36, -1.34]}, "Hf": {"ions_by_number_of_neighbours": {"7": 2}, "shortest_mean_longest_bond_Å": [2.032, 2.144, 2.231], "least_and_most_Bader_charge": [2.73, 2.73]}, "Zr": {"ions_by_number_of_neighbours": {"7": 2}, "shortest_mean_longest_bond_Å": [2.032, 2.16, 2.248], "least_and_most_Bader_charge": [2.69, 2.69]}}, "within_2.9_Å_of_the_wall": {"O": {"least_and_most_Bader_charge": [-1.37, -1.34]}, "Hf": {"ions_by_number_of_neighbours": {"7": 2}, "shortest_mean_longest_bond_Å": [2.021, 2.138, 2.231], "least_and_most_Bader_charge": [2.72, 2.72]}, "Zr": {"ions_by_number_of_neighbours": {"7": 2}, "shortest_mean_longest_bond_Å": [2.046, 2.156, 2.306], "least_and_most_Bader_charge": [2.69, 2.69]}}, "the_same_at_the_top_of_the_step": {"Hf": {"ions_by_number_of_neighbours": {"7": 2, "8": 1}, "shortest_mean_longest_bond_Å": [2.026, 2.17, 2.382], "least_and_most_Bader_charge": [2.73, 2.74]}, "Zr": {"ions_by_number_of_neighbours": {"6": 1, "7": 2}, "shortest_mean_longest_bond_Å": [2.021, 2.145, 2.29], "least_and_most_Bader_charge": [2.68, 2.7]}, "O": {"least_and_most_Bader_charge": [-1.36, -1.33]}}}, "step": {"wall's_area_in_the_cell_Å2": 25.5, "images'_energies_meV": [0, 4, 14, 37, 81, 128, 155, 160, 137, 91, 45, 17, 4, 0], "share_of_the_step's_dipole_by_formal_charges": [0.0, 0.01, 0.03, 0.09, 0.19, 0.31, 0.42, 0.52, 0.69, 0.82, 0.92, 0.97, 0.98, 1.0], "furthest_move": "O, by 0.74 Å"}}, "in_r²SCAN": {"lattice_Å": {"a": 5.266, "b": 5.051, "c": 5.078}, "change_of_polarisation_as_the_wall_passes_by_Berry_phases_µC_per_cm2": 103.7}, "in_PBEsol": {"lattice_Å": {"a": 5.242, "b": 5.034, "c": 5.056}, "change_of_polarisation_as_the_wall_passes_by_Berry_phases_µC_per_cm2": 108.8}, "beyond_DFT": {"about": "Single points in a shorter cell, of 60 atoms, on the main method's structures and lattice. The RPA is on r²SCAN's orbitals, at 570 eV with a screening cutoff of 400 eV, and its convergence wasn't tested. Our DFT code warned of nothing.", "wall_energy_and_barrier_mJ_per_m2": {"RPA": [236, 97], "r²SCAN": [235, 98]}}, "band_edges": {"about": "On the k-mesh, with the potentials lined up in the middles of the domains.", "r²SCAN+rVV10": {"gap_of_a_single_domain_eV": 4.508, "gap_of_the_cell_with_walls_eV": 4.213, "shifts_of_its_valence_and_conduction_edges_eV": [0.17, -0.12]}, "HSE06": {"gap_of_a_single_domain_eV": 5.621, "gap_of_the_cell_with_walls_eV": 5.328, "shifts_of_its_valence_and_conduction_edges_eV": [0.18, -0.12]}}, "structure_in_r²SCAN+rVV10": {"about": "The atoms within 5.5 Å of the plane where the domains were joined, in Å.", "cell": [[5.063, 0.0, 0.0], [0.0, 5.039, 0.0], [0.219, 0.004, 52.55]], "atoms": ["O 1.055 3.813 -5.366", "O 3.604 3.801 -5.155", "O 1.592 1.453 -4.661", "Hf -0.203 2.435 -4.107", "Zr 2.324 -0.227 -3.783", "O 1.067 3.438 -2.749", "O 3.619 3.424 -2.510", "O 1.488 0.823 -2.094", "O 4.102 0.783 -3.196", "Hf -0.166 -0.274 -1.478", "Zr 2.331 2.433 -1.155", "O 1.247 3.908 -0.122", "O 3.815 3.650 0.123", "O 1.311 1.445 0.501", "O 3.749 1.074 -0.501", "Hf 0.165 2.792 1.479", "Zr 2.731 0.086 1.155", "O 1.442 4.134 2.510", "O 3.994 4.120 2.749", "O 0.959 1.736 3.197", "O 3.573 1.696 2.094", "Hf 0.202 0.083 4.107", "Zr 2.738 2.746 3.783", "O 1.458 3.757 5.156", "O 4.007 3.744 5.366", "O 3.469 1.066 4.661"]}, "notes_on_the_results": {"doubts": ["In r²SCAN+rVV10: The cell's two walls aren't alike, so the energy rests on their mean, while the step is one's."]}, "run_times": ["r²SCAN+rVV10 relaxation of the unit cell in our DFT code, with starts or steps proposed by the learned potential PET-MAD, and its Berry phases (12 atoms): 55 s on 8 vCPUs (AMD EPYC).", "r²SCAN+rVV10 relaxations and elastic bands of a clean wall in our DFT code, with starts or steps proposed by the learned potential PET-MAD (120 atoms): 2,123 s on 16 vCPUs (AMD EPYC).", "r²SCAN+rVV10 elastic band in our DFT code, repeated with more images, with starts or steps proposed by the learned potential PET-MAD, 2 runs (120 atoms): 1,707 to 2,736 s each on 16 vCPUs (AMD EPYC, Intel Xeon).", "r²SCAN+rVV10 single points in our DFT code, with a search for lower electronic states (120 atoms): 677 s on 16 vCPUs (AMD EPYC).", "LDA relaxation of the unit cell in our DFT code, with starts or steps proposed by the learned potential PET-MAD, and its Berry phases (12 atoms): 55 s on 8 vCPUs (AMD EPYC).", "LDA single points in our DFT code, with a search for lower electronic states (120 atoms): 171 s on 16 vCPUs (AMD EPYC).", "HSE06 relaxation of the unit cell in our DFT code, with starts or steps proposed by the learned potential PET-MAD (12 atoms): 60 s on 8 vCPUs (AMD EPYC).", "HSE06 single points in our DFT code, with a search for lower electronic states (120 atoms): 114 s on one H100.", "r²SCAN relaxation of the unit cell in our DFT code, with starts or steps proposed by the learned potential PET-MAD, and its Berry phases (12 atoms): 61 s on 8 vCPUs (AMD EPYC).", "r²SCAN relaxations and elastic bands of a clean wall in our DFT code, with starts or steps proposed by the learned potential PET-MAD (120 atoms): 3,892 s on 16 vCPUs (AMD EPYC).", "r²SCAN elastic band in our DFT code, repeated with more images, with starts or steps proposed by the learned potential PET-MAD (120 atoms): 2,203 s on 16 vCPUs (Intel Xeon).", "r²SCAN single points in our DFT code, with a search for lower electronic states (120 atoms): 1,443 s on 16 vCPUs (AMD EPYC).", "PBEsol relaxation of the unit cell in our DFT code, with starts or steps proposed by the learned potential PET-MAD, and its Berry phases (12 atoms): 62 s on 8 vCPUs (AMD EPYC).", "PBEsol relaxations and elastic bands of a clean wall in our DFT code, with starts or steps proposed by the learned potential PET-MAD (120 atoms): 2,560 s on 16 vCPUs (AMD EPYC).", "PBEsol single points in our DFT code, with a search for lower electronic states (120 atoms): 228 s on 16 vCPUs (AMD EPYC).", "r²SCAN+rVV10 relaxations and elastic bands of a clean wall in our DFT code, with starts or steps proposed by the learned potential PET-MAD and a rough term for long-range fields (60 atoms): 717 s on 16 vCPUs (AMD EPYC).", "single point with r²SCAN, then the RPA, in our DFT code, 3 runs (60 atoms): 98 to 100 s each on one H200."]}